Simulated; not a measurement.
{"material": "RuAl(110) on CdF₂(110) (fluorite structure)", "family": "metal films on ceramics with which they would react", "design": {"metal": "RuAl(110)", "substrate": "CdF2(110)"}, "interface": "RuAl(110) on CdF₂(110) (fluorite structure)", "metal_structure": "caesium chloride", "model": "A clean film on a clean face, at 0 K. It is strained to a common cell with at least six of its atoms to a layer, and never to a smaller one or a multiple of that, even where the two lattices match, so it usually meets the face at many different sites. The work of adhesion is the work to part them, or twice the metal's surface energy if that is less. The contact angle follows from it by the Young–Dupré equation.", "method": "r²SCAN+rVV10 with PAW at 450 eV, in the DFT code. The learned potential PET-MAD searched for the face's reconstruction and the film's placing, and DFT relaxed the lowest that it found, with the ceramic's lower half held and the film's outer layers rigid. There is no dipole correction. Each material's crystal and surface energy, and an insulator's band edges, were calculated once beforehand, and aren't among this design's timed runs.", "check_against_measurements": {"summary": "This method failed its check. On 45 pairs that would react, changes in the work of adhesion were 1.3 J/m² from those of liquid drops, mostly read at second hand, where 0.45 was allowed and predicting none gives 0.94. Under half of the large changes had the right sign. The drops' works were divided by 0.78, for temperature. A real drop lies on the products of its reaction, while this film lies on the unreacted crystal. The angle was not scored, and the height and any barrier are unchecked.", "properties": {}}, "known_limit": "The work to part is the strained film's, while the metal's surface energy is the unstrained one. The contact angle, the cap on the work of adhesion and any interface energy therefore mix the two, and may be biased where the strain changes the film's area by over 5%, as it does in this cell. The size of that bias wasn't calculated.", "warnings": ["A barrier below about 1 eV may be no barrier at all, since r²SCAN's Fermi level stops near its own conduction edge, which lies up to 0.8 eV below HSE06's.", "The film is perfectly ordered, and none of its elements is let gather at a face. Its contact angle is only formal."], "work_of_adhesion_J_per_m2": 1.46, "work_to_part_J_per_m2": 1.46, "work_to_part_before_sides_relax_J_per_m2": 2.78, "work_to_part_by_PET_MAD_J_per_m2": 1.39, "given_back_as_sides_relax_J_per_m2": {"film": 0.17, "ceramic": 1.15}, "contact_angle_degrees": 117, "metal_surface_energy_J_per_m2": 2.7, "ceramic_surface_energy_mean_of_both_faces_J_per_m2": 0.84, "first_layer_above_highest_ceramic_atom_angstrom": 1.38, "first_layer_to_nearest_ceramic_atom": {"Al–F": {"least_angstrom": 1.77, "mean_angstrom": 2.24, "film_atoms": 3, "film_atoms_near_the_least": 2, "near_means_within_angstrom": 0.35}, "Al–Cd": {"least_angstrom": 2.74, "mean_angstrom": 2.99, "film_atoms": 3, "film_atoms_near_the_least": 2, "near_means_within_angstrom": 0.35}, "Ru–F": {"least_angstrom": 2.33, "mean_angstrom": 2.45, "film_atoms": 3, "film_atoms_near_the_least": 3, "near_means_within_angstrom": 0.35}, "Ru–Cd": {"least_angstrom": 2.67, "mean_angstrom": 2.95, "film_atoms": 3, "film_atoms_near_the_least": 2, "near_means_within_angstrom": 0.35}}, "in_the_top_angstrom_of_a_cell_of_the_bare_face": "2 F and 1 Cd", "area_angstrom2": 40.7, "film_principal_strains": [0.0403, 0.0403], "angle_as_laid_between_film_shortest_in_plane_bond_and_face_shortest_repeat_degrees": 19.5, "k_mesh": [5, 4, 1], "electron_barrier_with_HSE06_edges_eV": 0.06, "ceramic_HSE06_gap_on_its_mesh_eV": 5.28, "barrier_range_over_the_middle_atoms_eV": 0.74, "barrier_definition": "The bulk's HSE06 conduction edge, lined up on the electrostatic potential at the slab's middle atoms, less the slab's r²SCAN+rVV10 Fermi level. The range is the span of those atoms' line-ups. That span is between single sites of a thin, relaxed slab, and isn't the mean's error. In 173 test designs the innermost atoms alone moved the mean by at most about 0.25 eV.", "bulk_HSE06_and_r2SCAN_edges_seconds_on_16_CPUs": 9, "crystals": ["CdF₂ is indexed in Fm-3m, with a = 5.364 Å, as DFT relaxed it. It started from the Crystallography Open Database's entry 9009006, which PET-MAD relaxed first.", "RuAl is indexed in Pm-3m, with a = 2.977 Å, as DFT relaxed it. It started from the Crystallography Open Database's entry 1527371, which PET-MAD relaxed first."], "structure_relaxed_by_PET_MAD": {"cell_angstrom": [[0.0, 5.364, 0.0], [-7.586, 0.0, 0.0], [0.0, 0.0, 27.256]], "elements": ["F", "F", "F", "F", "Cd", "Cd", "F", "F", "F", "F", "Cd", "Cd", "F", "F", "F", "F", "Cd", "Cd", "F", "F", "F", "F", "Cd", "Cd", "F", "F", "F", "F", "Cd", "Cd", "Al", "Al", "Al", "Ru", "Ru", "Ru", "Al", "Al", "Al", "Ru", "Ru", "Ru", "Al", "Al", "Al", "Ru", "Ru", "Ru", "Al", "Al", "Al", "Ru", "Ru", "Ru"], "positions_angstrom": [[-1.897, 4.088, 5.5], [-5.69, 4.088, 5.5], [-1.898, 1.272, 5.5], [-5.691, 1.272, 5.5], [-3.794, 5.362, 5.67], [-0.001, 5.362, 5.67], [-3.794, 1.361, 7.457], [-0.0, 1.361, 7.457], [-3.794, 4.0, 7.458], [-0.0, 4.0, 7.458], [-1.897, 2.681, 7.365], [-5.69, 2.681, 7.365], [-1.897, 4.023, 9.329], [-5.69, 4.023, 9.329], [-1.897, 1.341, 9.329], [-5.69, 1.341, 9.329], [-3.793, 0.0, 9.329], [0.0, 0.0, 9.329], [-3.829, 1.397, 11.489], [0.044, 1.26, 11.434], [-3.723, 4.104, 11.222], [-0.065, 3.942, 11.176], [-1.924, 2.659, 11.171], [-5.691, 2.699, 11.131], [-1.979, 3.774, 13.178], [-5.651, 4.013, 12.906], [-1.691, 1.191, 13.684], [-6.627, 1.971, 14.196], [-3.826, 5.319, 13.225], [-0.05, 5.026, 13.121], [-9.56, 6.392, 15.494], [-7.086, 8.327, 15.604], [-12.018, 9.737, 15.732], [-9.576, 9.062, 15.517], [-6.815, 5.462, 15.664], [-12.095, 6.955, 15.564], [-10.758, 8.048, 17.561], [-8.259, 9.881, 17.578], [-13.235, 6.297, 17.688], [-8.238, 7.191, 17.531], [-13.32, 8.942, 17.632], [-10.721, 5.389, 17.629], [-9.485, 6.28, 19.65], [-6.956, 8.069, 19.65], [-12.014, 9.857, 19.65], [-9.485, 8.963, 19.65], [-6.956, 5.386, 19.65], [-12.014, 7.175, 19.65], [-10.75, 8.069, 21.756], [-8.221, 9.857, 21.756], [-13.279, 6.28, 21.756], [-8.221, 7.175, 21.756], [-13.278, 8.963, 21.756], [-10.75, 5.386, 21.756]]}, "structure_relaxed_by_DFT": {"cell_angstrom": [[0.0, 5.364, 0.0], [-7.586, 0.0, 0.0], [0.0, 0.0, 27.256]], "elements": ["F", "F", "F", "F", "Cd", "Cd", "F", "F", "F", "F", "Cd", "Cd", "F", "F", "F", "F", "Cd", "Cd", "F", "F", "F", "F", "Cd", "Cd", "F", "F", "F", "F", "Cd", "Cd", "Al", "Al", "Al", "Ru", "Ru", "Ru", "Al", "Al", "Al", "Ru", "Ru", "Ru", "Al", "Al", "Al", "Ru", "Ru", "Ru", "Al", "Al", "Al", "Ru", "Ru", "Ru"], "positions_angstrom": [[-1.897, 4.088, 5.5], [-5.69, 4.088, 5.5], [-1.898, 1.272, 5.5], [-5.691, 1.272, 5.5], [-3.794, 5.362, 5.67], [-0.001, 5.362, 5.67], [-3.794, 1.361, 7.457], [-0.0, 1.361, 7.457], [-3.794, 4.0, 7.458], [-0.0, 4.0, 7.458], [-1.897, 2.681, 7.365], [-5.69, 2.681, 7.365], [-1.897, 4.023, 9.329], [-5.69, 4.023, 9.329], [-1.897, 1.341, 9.329], [-5.69, 1.341, 9.329], [-3.793, 0.0, 9.329], [0.0, 0.0, 9.329], [-3.835, 1.324, 11.392], [0.056, 1.221, 11.37], [-3.72, 4.034, 11.158], [-0.07, 3.91, 11.152], [-1.916, 2.611, 11.226], [-5.686, 2.675, 11.157], [-2.004, 3.807, 13.118], [-5.618, 4.03, 12.843], [-1.741, 1.229, 13.54], [-6.717, 2.074, 14.156], [-3.82, 5.326, 13.212], [-0.044, 5.015, 13.126], [-9.552, 6.504, 15.386], [-7.139, 8.447, 15.545], [-12.056, 9.743, 15.701], [-9.621, 9.154, 15.443], [-6.839, 5.561, 15.62], [-12.103, 6.973, 15.522], [-10.747, 8.072, 17.531], [-8.259, 9.908, 17.553], [-13.209, 6.282, 17.671], [-8.228, 7.205, 17.466], [-13.322, 8.947, 17.562], [-10.711, 5.414, 17.554], [-9.486, 6.306, 19.595], [-6.958, 8.094, 19.595], [-12.015, 9.882, 19.595], [-9.486, 8.988, 19.595], [-6.958, 5.412, 19.595], [-12.015, 7.2, 19.595], [-10.751, 8.094, 21.7], [-8.222, 9.882, 21.7], [-13.28, 6.306, 21.7], [-8.222, 7.2, 21.7], [-13.28, 8.988, 21.7], [-10.751, 5.412, 21.7]]}, "notes_on_the_results": {"warnings": ["The ceramic's top, from which the height is taken, is at its highest F, and 1.00 Å above the bare face's. Of the atoms in its outer 1 Å, 2 of 4 F have risen by 0.38 to 1.00 Å, 2 of 2 Cd have risen by 0.14 to 0.23 Å and 1 of 4 F has sunk by 0.31 Å. The rest have kept their heights within 0.1 Å.", "By PET-MAD's energies of known phases, these two would react, by 0.42 eV an atom. This is their contact before any new phase has grown."]}, "run_times": ["search of a film's placings with PET-MAD (54 atoms): 82 s on 16 vCPUs (AMD EPYC).", "r²SCAN+rVV10 relaxation of a slab, 5 runs (24 to 54 atoms): 36 to 306 s each on 16 vCPUs (AMD EPYC, Intel Xeon).", "r²SCAN+rVV10 levels of a slab (54 atoms): 31 s on 16 vCPUs (AMD EPYC)."]}